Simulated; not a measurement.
{"formula": "AuScS2", "space_group": "C2/m", "property": "band gap", "method": {"name": "HSE06, without phonons or spin–orbit coupling, but for the values that name the coupling", "program": "dft", "known_error": "In our tests on 150 semiconductors to which it gave 1 to 4 eV, HSE06 missed the measured gap by 0.3 eV on average, and was up to about 1 eV too narrow in ionic ones."}, "notes": ["HSE06's band edges were sought on its k-mesh, at points where the ground state's bands lie at or near their edges, and where its own levels pointed to a narrower gap. So a place that symmetry doesn't fix is usually taken from those bands, and is only rough.", "The change that spin–orbit coupling makes to the gap is from HSE06 made self-consistent with it.", "In our tests on 16 gaps under 4 eV, HSE06 with the coupling was 0.2 eV narrower than measured on average, and it can be 1 eV narrower in an ionic crystal.", "Coordinates of k are in the reciprocal axes of the conventional cell."], "values": {"band_gap_eV": 1.89, "gap_type": "indirect", "valence_top_at": "near k = (0.33, 0.13, −0.36)", "conduction_bottom_at": "near k = (0.37, 1, −0.43)", "least_direct_gap_eV": 2.05, "least_direct_gap_at": "zone-boundary point k = (0, 1, 0)", "band_gap_with_spin_orbit_eV": 1.77, "least_direct_gap_with_spin_orbit_eV": 1.99}, "structure": {"cell": {"a": 7.261, "b": 14.682, "c": 3.653, "beta": 113.3}, "sites": [["Au", "4i", 0.2349, 0, 0.2554], ["Sc", "4g", 0, 0.2889, 0], ["S", "8j", 0.2495, 0.3438, 0.7021]], "relaxed_in": "r²SCAN", "starting_structure": "a calculated one from the Alexandria database"}, "ground_state": {"method": "r²SCAN", "program": "dft", "energy_above_hull_meV_per_atom": 105, "band_gap_eV": 1.25, "band_gap_with_spin_orbit_eV": 1.18, "magnetic_order": "none"}, "run_times": {"this_property": ["HSE06 single point with band energies, 2 runs (8 atoms): 11 s (20 k-points, bands at 3 k-points) and 29 s (84 k-points, bands at 5 k-points) on 16 vCPUs (Intel Xeon).", "HSE06+SOC single point with band energies (8 atoms, 20 k-points, bands at 3 k-points): 31 s on 16 vCPUs (AMD EPYC).", "Together these used 19 vCPU-minutes."]}}